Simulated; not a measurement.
{"formula": "CsOsIrP2", "space_group": "I-4m2", "property": "Mössbauer parameters", "of": {"nucleus": "189Os"}, "method": {"name": "r²SCAN", "program": "dft", "known_error": "These runs use's own PAW data, which differ from the ground state's."}, "notes": ["The parameters are for atoms at rest. Velocities are for the γ ray of 36.2 keV. The coupling is eQVzz, for the ground level's tabulated quadrupole moment Q of +860 mb (Stone, IAEA, INDC(NDS)-0833, 2021).", "The isomer shift is against a source of ¹⁸⁹Ir, from the density at the nucleus by a straight line that is fitted to the measured shifts of 5 sites. So few sites, none of them in an alloy, make the known error itself unsure, and three of them are complex ions, which we calculated in salts of our own choice. We haven't compared this nucleus's calculated couplings with measured ones.", "Spin–orbit coupling is left out, which can move the gradients at and beside Os and Ir. In our tests it moved some heavy elements' by next to nothing, and Bi's in Bi₂Se₃ by over half."], "values": {"sites": {"Os": {"isomer_shift_mm_per_s": 0.4, "quadrupole_coupling_mm_per_s": 12.67, "Vzz_1e21_V_per_m2": 17.8, "asymmetry": 0, "Vzz_axis": "along c"}}}, "structure": {"cell": {"a": 3.983, "c": 14.376}, "sites": [["Cs", "2a", 0, 0, 0], ["Os", "2c", 0, 0.5, 0.25], ["Ir", "2d", 0, 0.5, 0.75], ["P", "4e", 0, 0, 0.3347]], "relaxed_in": "r²SCAN", "starting_structure": "a calculated one from the Open Quantum Materials Database"}, "ground_state": {"method": "r²SCAN", "program": "dft", "energy_above_hull_meV_per_atom": 0, "magnetic_order": "none"}, "notes_on_the_results": {"notes": ["By Löwdin's projections in the DFT code, Os's d orbitals hold 7.20 electrons, and dxy + dx²−y² − (dxz + dyz)/2 − dz² is −0.36, with z along the axis of Vzz. These counts move charge from anions to cations, so they compare only between sites with like neighbours, and to about 0.03 electron. A positive imbalance makes Vzz more positive, but uneven p orbitals, which aren't counted, often outweigh it."]}, "run_times": {"this_property": ["r²SCAN single point with electric field gradients (5 atoms, 3,456 k-points): 50 s on 4 vCPUs (Intel Xeon).", "r²SCAN single point with electric field gradients on a coarser k-mesh as a check (5 atoms, 1,728 k-points): 19 s on 4 vCPUs (Intel Xeon).", "r²SCAN single point (5 atoms, 800 k-points): 14 s on 4 vCPUs (Intel Xeon).", "Together these used 5.5 vCPU-minutes."]}}